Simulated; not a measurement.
{"formula": "Ti3CO2", "space_group": "Fddd", "property": "band gap", "method": {"name": "HSE06, without phonons or spin–orbit coupling", "program": "dft", "known_error": "In our tests HSE06 closed several narrow gaps, of up to 0.3 eV, and an optical one of 0.75 eV. A zero can also be false where the real crystal has a lower symmetry."}, "notes": ["The calculation keeps the crystal's symmetry, so it could miss a gap that needs orbitals or charges to order, or atoms to pair."], "structure": {"origin_choice": 2, "cell": {"a": 6.103, "b": 8.594, "c": 18.168}, "sites": [["Ti", "16e", 0.3524, 0.125, 0.125], ["Ti", "32h", 0.114, 0.3645, 0.2117], ["C", "16g", 0.125, 0.125, 0.0414], ["O", "16g", 0.125, 0.125, 0.376], ["O", "16g", 0.125, 0.125, 0.5431]], "relaxed_in": "r²SCAN", "starting_structure": "a calculated one from the Alexandria database"}, "values": {"band_gap_eV": 0.0}, "ground_state": {"method": "r²SCAN", "program": "dft", "energy_above_hull_meV_per_atom": 51, "band_gap_eV": 0.0, "magnetic_order": "none"}, "run_times": {"this_property": ["HSE06 single point with band energies (24 atoms, 75 k-points, bands at 14 k-points): 7.9 min on 16 vCPUs (AMD EPYC).", "HSE06 single point (24 atoms, 75 k-points): 65 s on 16 vCPUs (AMD EPYC).", "Together these used 2.4 vCPU-hours."]}}